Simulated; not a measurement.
{"formula": "Na3La5Cl18", "space_group": "P-6", "property": "effective masses", "method": {"name": "r²SCAN+rVV10 without spin–orbit coupling or phonons, as the bare bands' conductivity masses, averaged over each edge's carriers at 300 K", "program": "The DFT code and BoltzTraP2 26.3.1"}, "notes": ["A carrier's mass is the harmonic mean over directions.", "The distance to the next band is the least at one k-point, among the states within 0.1 eV of the edge.", "A density-of-states mass gives the effective density of states at 300 K, and can lie under the conductivity mass where a band isn't parabolic.", "Values are capped at 50 mₑ. A heavier mass is only rough, and the interpolation's noise can make it far too light.", "The remaining notes are on the crystal's structure and ground state.", "The gap of a halide in r²SCAN+rVV10 is typically 25 to 35% too narrow, by our tests."], "caution": "Some of these results are doubtful; see the notes after them.", "structure": {"cell": {"a": 7.546, "c": 12.989}, "sites": [["Na", "1a", 0, 0, 0], ["Na", "2h", "1/3", "2/3", 0.1489], ["La", "1f", "2/3", "1/3", 0.5], ["La", "2g", 0, 0, 0.3325], ["La", "2i", "2/3", "1/3", 0.1638], ["Cl", "3j", 0.4272, 0.0413, 0], ["Cl", "3k", 0.0288, 0.7516, 0.5], ["Cl", "6l", 0.0235, 0.7486, 0.1698], ["Cl", "6l", 0.4199, 0.0513, 0.3338]], "relaxed_in": "r²SCAN+rVV10", "starting_structure": "a calculated one from the Materials Project"}, "values": {"electron_mass_mₑ": "over 50", "electron_masses_by_direction_mₑ": {"in the ab plane": 39, "along c": "over 50"}, "electron_density_of_states_mass_mₑ": 16, "effective_density_of_conduction_states_at_300_K_per_cm3": 1.7e+21, "conduction_bottom_at": "Γ", "distance_to_the_next_conduction_band_eV": 0.02, "hole_mass_mₑ": 8.1, "hole_masses_by_direction_mₑ": {"in the ab plane": 11, "along c": 5.3}, "hole_density_of_states_mass_mₑ": 11, "effective_density_of_valence_states_at_300_K_per_cm3": 8.9e+20, "valence_top_at": "M", "distance_to_the_next_valence_band_eV": 0.0}, "ground_state": {"method": "r²SCAN+rVV10", "program": "dft", "energy_above_hull_meV_per_atom": 9, "magnetic_order": "none"}, "notes_on_the_results": {"notes": ["Electrons, whose edge lies at Γ: 39.0 mₑ in the ab plane and 1300 along c, with a harmonic mean of 58. Their density-of-states mass, with all bands and valleys, is 16.3 mₑ. At the edge's own wavevector, the next band lies 0.02 eV higher. Among the states within 0.1 eV of the edge, that vertical distance is no smaller.", "With spin–orbit coupling the valence top is at K, so the holes' masses may differ from these."], "on_the_method": {"known_error": "We have no test on bands as narrow as its electrons' and holes', whose masses depend strongly on the functional, and whose real carriers often hop as small polarons."}}, "run_times": {"this_property": ["r²SCAN+rVV10 single point with band energies, 6 runs (26 atoms, 18 k-points): from 16 s (bands at 24 k-points) to 3.8 min (bands at 320 k-points) on 16 vCPUs, summing to 7.6 min.", "BoltzTraP2, band interpolation and Boltzmann transport (26 atoms, 41 bands, 222 irreducible k-points): 37 s on 4 vCPUs (AMD EPYC).", "Together these used 2.1 vCPU-hours."]}}